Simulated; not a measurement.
{"material": "amorphous SiO₂/largely crystalline HfO₂ with an oxide layer of 75% Nb and 25% Sr", "family": "dipole layers between amorphous silica and largely crystalline hafnia", "design": {"dopant": "Sr", "codopant": "Nb", "share": 75}, "added_cations_1e14_per_cm2": {"Nb": 5.44, "Sr": 1.81}, "method": "Learned potentials made this structure. NEP89 quenched the two films, and PET-MAD relaxed them, and then, with every mass set to 25 u, melted the middle of the stack at 5000 K, held it at 3200 K for 4.5 ps, cooled it to 1400 K in 9 ps and then to 100 K, and relaxed it. r²SCAN at 500 eV (PAW, Γ point, dipole correction) then relaxed it for up to 12 steps, towards 0.12 eV/Å. Atoms tagged 0 stayed where the potentials put them, and those tagged 2 moved as one body. The undoped stacks' and crystalline oxides' values were calculated beforehand in the DFT code, with the same PAW files. A threshold shift is the vacuum step of a blank, which is the same stack with a layer of HfO₂, less this stack's.", "check_against_measurements": "This method missed its check: for six elements, differences between mean shifts were 0.32 V off, where 0.25 was allowed and predicting no change gives 0.44. That supports a large change's direction, and not its size. The other quantities are unchecked. No measured shift was compared for Nb. Measured with Sr alone, in other stacks: the most negative of five caps of unknown dose (Kirsch et al., Applied Physics Letters, 2008), whose shifts were 0.25 to 0.6 V in size (Sivasubramani et al., VLSI Symposium 2007).", "limits": "There is no silicon channel, gate metal or fixed charge, and the layer was put at the interface by hand. The potentials have no explicit long-range electrostatics. PET-MAD's energies favour large dipoles more than r²SCAN's do, so it probably exaggerates differences between layers. The slab's free faces can set its gap. The melt's height is fixed by an assumed volume for each oxide, which the added thickness mostly repeats.", "note": "This is one small glass. Its step scatters from glass to glass by 0.6 to 1.2 V, depending on the layer, so only the mean of many is a prediction. A state's shares are as the DFT code divides it among the atoms, and another division would give other shares.", "zero_of_the_shifts": "The blank only adds HfO₂ to HfO₂, which should shift nothing, yet its vacuum step lies 0.26 ± 0.05 V from that of the stack with no layer, for an unknown cause. So the zero of these shifts is unsure by about that much, and those from the blank were mostly more negative than the measured ones.", "threshold_shift_of_all_cells_V": {"mean": -0.516, "standard_error": 0.071, "cells": 128, "mean_from_the_stack_with_no_layer": -0.252}, "r2SCAN": {"vacuum_step_hafnia_less_silica_eV": -3.07, "slab_gap_eV": 1.094, "highest_filled_state_shares": {"O": 0.94, "Si": 0.04, "Hf": 0.0, "Nb": 0.0, "Sr": 0.02}, "lowest_empty_state_shares": {"O": 0.29, "Si": 0.0, "Hf": 0.04, "Nb": 0.67, "Sr": 0.0}, "threshold_shift_V": 1.38, "largest_force_left_eV_per_angstrom": 0.58, "dopants": {"Nb": {"effective_coordination_number": 5.28, "oxygen_bond_angstrom": 1.964, "share_of_its_oxygens_on_Si": 0.28, "share_of_its_oxygens_on_Hf": 0.69}, "Sr": {"effective_coordination_number": 4.65, "oxygen_bond_angstrom": 2.437, "share_of_its_oxygens_on_Si": 0.58, "share_of_its_oxygens_on_Hf": 0.42}}, "Si_O_Si_bridges": 42, "oxygens_on_one_Si": 12, "O_O_bonds": 0}, "structure_from_the_learned_potentials": {"cell_angstrom": [10.5, 10.5, 30.0], "elements": "O O O O O O O O O Si O O Si Si O Si Si Si O O O O O O O Si O O O O O Si O O O O O O O O O O Si Si Si O Si O O O Si O O O Si Si O O Si Si Si O Si O Si Si O O Si O Si Si O Hf O O O O O O O Hf Hf O O O Hf Hf O Hf O O O Hf Hf O Hf O O O Hf O O O O O O Hf O O O O Hf O O Hf O Hf Hf O O O O Hf O Hf O O O O O Hf O Hf Hf O Hf Hf O Hf O Hf O O O O O O O O O Nb O Sr O O Nb Nb Nb O O O Nb O Nb O O O Sr", "tags": "1001000100101011101011011101100011011110001100100000001011101111101100002221211212211121211222111111121212112122211111221221121112222212212221221111111111111111111111111", "positions_angstrom": [[4.323, 3.043, 9.198], [7.977, 2.748, 7.098], [0.426, 9.484, 7.681], [4.972, 0.944, 15.101], [2.584, 2.646, 5.971], [4.185, 0.449, 6.432], [9.515, 9.741, 5.494], [1.679, 5.728, 10.113], [2.039, 4.202, 7.997], [7.746, 1.691, 8.294], [9.459, 8.678, 12.273], [6.371, 1.012, 7.837], [3.235, 1.818, 9.335], [0.568, 9.525, 6.054], [5.629, 4.316, 14.115], [5.102, 4.465, 9.613], [1.948, 3.905, 13.585], [9.56, 9.828, 8.468], [6.51, 10.106, 10.484], [1.297, 8.131, 5.557], [8.498, 6.07, 10.374], [4.177, 0.608, 9.798], [8.597, 4.931, 5.857], [7.52, 7.642, 13.913], [7.391, 2.052, 9.865], [2.017, 1.218, 11.973], [0.085, 3.268, 6.469], [5.216, 6.559, 12.961], [3.244, 4.692, 13.047], [8.351, 9.051, 7.713], [9.152, 0.88, 8.298], [5.559, 10.349, 7.09], [1.721, 2.426, 13.001], [0.516, 4.764, 13.57], [2.138, 6.81, 7.732], [2.208, 2.003, 10.575], [9.907, 9.384, 9.962], [6.422, 1.349, 12.436], [0.759, 0.175, 11.912], [9.245, 4.48, 8.441], [2.243, 1.184, 8.123], [7.773, 6.522, 7.808], [5.87, 7.664, 13.939], [3.76, 9.288, 12.582], [9.147, 3.828, 6.932], [1.614, 5.299, 5.674], [4.328, 7.748, 16.65], [8.038, 7.598, 5.471], [1.598, 0.23, 5.721], [6.657, 4.666, 9.068], [1.607, 3.85, 6.479], [4.051, 5.562, 8.991], [10.165, 6.702, 6.837], [6.602, 9.758, 5.95], [7.218, 0.96, 11.06], [1.216, 6.734, 6.397], [4.323, 6.811, 17.999], [2.835, 7.557, 16.002], [5.019, 9.762, 9.893], [2.69, 1.112, 6.554], [4.854, 4.965, 12.808], [2.561, 8.549, 13.403], [9.861, 10.025, 11.43], [4.233, 8.863, 11.04], [8.804, 8.674, 13.781], [8.066, 5.465, 8.988], [5.173, 4.512, 11.284], [8.748, 0.667, 11.505], [8.619, 6.443, 6.435], [5.19, 9.317, 8.322], [2.451, 5.576, 8.745], [8.099, 9.102, 6.101], [5.569, 3.978, 22.712], [4.1, 7.479, 24.099], [2.804, 2.232, 24.474], [1.846, 4.162, 18.906], [5.246, 9.229, 24.524], [6.905, 5.914, 20.775], [10.099, 2.581, 16.05], [8.099, 3.98, 22.522], [4.63, 9.265, 17.187], [6.686, 5.729, 23.002], [1.435, 2.232, 22.999], [4.33, 2.255, 20.583], [9.444, 5.68, 20.617], [1.702, 5.712, 20.881], [1.437, 9.231, 22.997], [0.335, 5.681, 19.084], [10.498, 2.229, 24.526], [2.974, 0.413, 20.412], [6.694, 7.559, 18.88], [2.805, 9.234, 24.471], [2.803, 5.735, 24.473], [4.1, 0.479, 24.102], [8.521, 3.83, 20.447], [1.96, 3.756, 15.198], [3.12, 4.062, 20.451], [4.218, 9.074, 20.329], [0.529, 5.418, 16.889], [6.134, 5.218, 17.176], [5.732, 9.408, 19.078], [2.85, 7.481, 22.514], [1.725, 9.149, 20.882], [5.244, 5.728, 24.524], [7.552, 2.331, 14.811], [8.054, 5.732, 24.478], [7.016, 2.176, 20.878], [3.749, 0.835, 16.802], [0.319, 3.981, 22.712], [6.949, 9.268, 20.815], [0.32, 7.481, 22.711], [10.498, 9.23, 24.524], [9.35, 7.48, 24.104], [9.564, 0.897, 18.306], [6.854, 0.623, 18.93], [6.9, 4.136, 15.677], [7.434, 0.186, 16.226], [0.458, 9.003, 18.922], [4.098, 3.978, 24.102], [8.1, 0.48, 22.52], [1.816, 2.266, 20.719], [8.056, 2.232, 24.479], [8.101, 7.479, 22.52], [0.776, 2.271, 18.857], [4.512, 4.089, 18.959], [6.687, 2.231, 23.004], [4.307, 5.908, 20.464], [4.329, 0.565, 18.835], [5.09, 2.35, 17.291], [2.849, 0.481, 22.516], [5.572, 0.481, 22.712], [9.352, 0.479, 24.103], [0.321, 0.48, 22.708], [1.435, 5.732, 22.998], [2.978, 7.436, 20.442], [5.246, 2.229, 24.529], [6.688, 9.23, 23.002], [8.359, 0.557, 20.397], [5.574, 7.479, 22.711], [9.35, 3.98, 24.106], [8.055, 9.233, 24.477], [8.274, 7.486, 20.336], [2.847, 3.981, 22.518], [10.497, 5.731, 24.527], [8.091, 10.109, 13.91], [10.176, 8.406, 14.623], [9.615, 7.349, 18.769], [0.683, 9.059, 16.944], [3.308, 0.361, 12.472], [2.404, 10.392, 15.479], [1.688, 7.38, 18.919], [10.476, 4.359, 15.508], [8.664, 4.911, 15.282], [3.31, 4.506, 16.916], [9.842, 3.868, 18.835], [1.495, 0.296, 19.082], [8.578, 1.489, 16.77], [5.616, 2.356, 19.146], [5.808, 5.701, 19.049], [7.601, 2.906, 17.273], [9.613, 2.105, 20.601], [5.408, 7.372, 15.488], [6.62, 0.811, 14.288], [2.291, 2.052, 17.448], [1.543, 8.808, 15.278], [6.84, 3.985, 19.299], [9.445, 9.336, 20.297], [5.219, 9.116, 13.459], [10.465, 6.325, 11.446]]}, "structure_after_r2SCAN": {"cell_angstrom": [10.5, 10.5, 30.0], "elements": "O O O O O O O O O Si O O Si Si O Si Si Si O O O O O O O Si O O O O O Si O O O O O O O O O O Si Si Si O Si O O O Si O O O Si Si O O Si Si Si O Si O Si Si O O Si O Si Si O Hf O O O O O O O Hf Hf O O O Hf Hf O Hf O O O Hf Hf O Hf O O O Hf O O O O O O Hf O O O O Hf O O Hf O Hf Hf O O O O Hf O Hf O O O O O Hf O Hf Hf O Hf Hf O Hf O Hf O O O O O O O O O Nb O Sr O O Nb Nb Nb O O O Nb O Nb O O O Sr", "tags": "1001000100101011101011011101100011011110001100100000001011101111101100002221211212211121211222111111121212112122211111221221121112222212212221221111111111111111111111111", "positions_angstrom": [[4.332, 3.055, 9.161], [7.977, 2.748, 7.098], [0.426, 9.484, 7.681], [5.093, 1.103, 14.867], [2.584, 2.646, 5.971], [4.185, 0.449, 6.432], [9.515, 9.741, 5.494], [1.705, 5.712, 10.128], [2.039, 4.202, 7.997], [7.746, 1.691, 8.294], [9.45, 8.702, 12.191], [6.371, 1.012, 7.837], [3.242, 1.843, 9.3], [0.568, 9.525, 6.054], [5.575, 4.367, 14.073], [5.103, 4.472, 9.579], [1.858, 4.011, 13.46], [9.56, 9.828, 8.468], [6.51, 10.166, 10.506], [1.297, 8.131, 5.557], [8.458, 6.087, 10.377], [4.204, 0.658, 9.782], [8.597, 4.931, 5.857], [7.504, 7.7, 13.835], [7.404, 2.118, 9.842], [2.027, 1.282, 11.931], [0.085, 3.268, 6.469], [5.209, 6.61, 12.882], [3.202, 4.814, 13.034], [8.351, 9.051, 7.713], [9.152, 0.88, 8.298], [5.559, 10.349, 7.09], [1.726, 2.493, 12.955], [0.406, 4.809, 13.405], [2.138, 6.81, 7.732], [2.196, 2.038, 10.527], [9.978, 9.396, 9.946], [6.557, 1.509, 12.4], [0.781, 0.21, 11.942], [9.245, 4.48, 8.441], [2.243, 1.184, 8.123], [7.773, 6.522, 7.808], [5.862, 7.75, 13.81], [3.781, 9.384, 12.477], [9.147, 3.828, 6.932], [1.614, 5.299, 5.674], [4.277, 8.063, 16.456], [8.038, 7.598, 5.471], [1.598, 0.23, 5.721], [6.657, 4.666, 9.068], [1.607, 3.85, 6.479], [4.051, 5.562, 8.991], [10.165, 6.702, 6.837], [6.602, 9.758, 5.95], [7.27, 1.012, 11.005], [1.216, 6.734, 6.397], [4.34, 7.185, 17.837], [2.776, 7.788, 15.881], [5.034, 9.808, 9.862], [2.69, 1.112, 6.554], [4.818, 5.023, 12.744], [2.572, 8.659, 13.287], [9.904, 10.056, 11.394], [4.221, 8.896, 10.969], [8.819, 8.677, 13.693], [8.066, 5.465, 8.988], [5.147, 4.503, 11.262], [8.794, 0.697, 11.441], [8.619, 6.443, 6.435], [5.19, 9.317, 8.322], [2.451, 5.576, 8.745], [8.099, 9.102, 6.101], [5.729, 4.386, 22.301], [4.26, 7.887, 23.688], [2.964, 2.64, 24.063], [1.988, 4.599, 18.438], [5.406, 9.636, 24.114], [6.97, 6.486, 20.447], [10.22, 2.791, 16.412], [8.259, 4.388, 22.111], [4.614, 9.582, 16.913], [6.846, 6.136, 22.592], [1.595, 2.64, 22.588], [4.505, 2.658, 20.19], [9.527, 6.08, 20.214], [1.838, 6.118, 20.464], [1.596, 9.638, 22.586], [0.453, 6.121, 18.703], [10.657, 2.636, 24.115], [3.233, 0.844, 19.981], [6.84, 7.951, 18.44], [2.965, 9.641, 24.061], [2.963, 6.143, 24.062], [4.259, 0.886, 23.691], [8.723, 4.156, 20.061], [1.842, 3.918, 15.076], [3.216, 4.425, 20.015], [4.4, 9.497, 19.841], [0.45, 5.803, 16.551], [6.28, 5.56, 16.932], [5.978, 9.808, 18.621], [3.009, 7.888, 22.104], [1.919, 9.601, 20.475], [5.404, 6.136, 24.114], [7.775, 2.324, 14.939], [8.214, 6.139, 24.067], [7.18, 2.515, 20.432], [3.847, 1.115, 16.45], [0.479, 4.389, 22.302], [7.09, 9.684, 20.397], [0.48, 7.889, 22.301], [10.658, 9.638, 24.114], [9.51, 7.888, 23.694], [9.804, 0.902, 18.166], [7.25, 0.948, 18.468], [6.787, 4.122, 15.662], [7.452, 0.151, 16.155], [0.568, 9.501, 18.643], [4.258, 4.386, 23.692], [8.26, 0.888, 22.109], [1.969, 2.643, 20.237], [8.216, 2.64, 24.068], [8.261, 7.887, 22.109], [0.963, 2.651, 18.27], [4.631, 4.439, 18.53], [6.847, 2.638, 22.594], [4.422, 6.233, 20.147], [4.704, 1.055, 18.412], [5.378, 2.85, 16.751], [3.009, 0.889, 22.105], [5.731, 0.888, 22.302], [9.512, 0.887, 23.692], [0.481, 0.888, 22.298], [1.594, 6.14, 22.588], [3.149, 7.845, 19.989], [5.406, 2.637, 24.118], [6.847, 9.638, 22.591], [8.593, 0.898, 20.067], [5.733, 7.887, 22.3], [9.509, 4.388, 23.695], [8.215, 9.641, 24.066], [8.434, 7.898, 19.954], [3.007, 4.388, 22.107], [10.656, 6.138, 24.116], [8.162, 10.146, 13.831], [10.193, 8.404, 14.511], [9.747, 7.81, 18.413], [0.655, 9.456, 16.643], [3.348, 0.458, 12.399], [2.502, 10.608, 15.271], [1.784, 7.839, 18.558], [10.396, 4.507, 15.413], [8.576, 4.852, 15.133], [3.462, 4.879, 16.427], [10.042, 4.253, 18.541], [1.894, 0.66, 18.514], [8.499, 1.503, 16.831], [5.792, 2.865, 18.7], [5.918, 6.154, 18.78], [7.722, 3.095, 17.428], [9.785, 2.468, 20.271], [5.326, 7.546, 15.346], [6.779, 0.904, 14.178], [2.619, 2.53, 17.085], [1.541, 9.032, 15.074], [6.907, 4.498, 19.167], [9.65, 9.647, 20.156], [5.247, 9.208, 13.331], [10.46, 6.394, 11.352]]}, "run_times": ["melt and quench of 2 cells with the learned potential PET-MAD, 64 runs (169 atoms): 2,205 to 4,944 s each on 4 vCPUs (AMD EPYC, Intel Xeon).", "r²SCAN relaxation, 128 runs (169 atoms): 111 to 1,099 s each on 16 vCPUs (AMD EPYC, Intel Xeon).", "HSE06 single point, 4 runs (169 atoms): 455 to 618 s each on 16 vCPUs (AMD EPYC)."]}